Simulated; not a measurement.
{"material": "amorphous SiO₂/largely crystalline HfO₂ with an oxide layer of 75% Ge and 25% Th", "family": "dipole layers between amorphous silica and largely crystalline hafnia", "design": {"dopant": "Ge", "codopant": "Th", "share": 25}, "added_cations_1e14_per_cm2": {"Ge": 5.44, "Th": 1.81}, "method": "Learned potentials made this structure. NEP89 quenched the two films, and PET-MAD relaxed them, and then, with every mass set to 25 u, melted the middle of the stack at 5000 K, held it at 3200 K for 4.5 ps, cooled it to 1400 K in 9 ps and then to 100 K, and relaxed it. r²SCAN at 500 eV (PAW, Γ point, dipole correction) then relaxed it for up to 12 steps, towards 0.12 eV/Å. Atoms tagged 0 stayed where the potentials put them, and those tagged 2 moved as one body. The undoped stacks' and crystalline oxides' values were calculated beforehand in the DFT code, with the same PAW files. A threshold shift is the vacuum step of a blank, which is the same stack with a layer of HfO₂, less this stack's.", "check_against_measurements": "This method missed its check: for six elements, differences between mean shifts were 0.32 V off, where 0.25 was allowed and predicting no change gives 0.44. That supports a large change's direction, and not its size. The other quantities are unchecked. No measured shift was compared for Ge. No measured shift was compared for Th.", "limits": "There is no silicon channel, gate metal or fixed charge, and the layer was put at the interface by hand. The potentials have no explicit long-range electrostatics. PET-MAD's energies favour large dipoles more than r²SCAN's do, so it probably exaggerates differences between layers. The slab's free faces can set its gap. The melt's height is fixed by an assumed volume for each oxide, which the added thickness mostly repeats.", "note": "This is one small glass. Its step scatters from glass to glass by 0.6 to 1.2 V, depending on the layer, so only the mean of many is a prediction. A state's shares are as the DFT code divides it among the atoms, and another division would give other shares.", "zero_of_the_shifts": "The blank only adds HfO₂ to HfO₂, which should shift nothing, yet its vacuum step lies 0.26 ± 0.05 V from that of the stack with no layer, for an unknown cause. So the zero of these shifts is unsure by about that much, and those from the blank were mostly more negative than the measured ones. This layer's mean shift is negative from the blank and positive from the stack with no layer, so the calculation doesn't show which way it moves a threshold.", "threshold_shift_of_all_cells_V": {"mean": -0.106, "standard_error": 0.07, "cells": 124, "mean_from_the_stack_with_no_layer": 0.166}, "r2SCAN": {"vacuum_step_hafnia_less_silica_eV": -1.243, "slab_gap_eV": 3.944, "highest_filled_state_shares": {"O": 0.93, "Si": 0.07, "Hf": 0.0, "Th": 0.0, "Ge": 0.0}, "lowest_empty_state_shares": {"O": 0.61, "Si": 0.06, "Hf": 0.06, "Th": 0.07, "Ge": 0.2}, "threshold_shift_V": -0.376, "largest_force_left_eV_per_angstrom": 0.105, "dopants": {"Ge": {"effective_coordination_number": 4.11, "oxygen_bond_angstrom": 1.761, "share_of_its_oxygens_on_Si": 0.35, "share_of_its_oxygens_on_Hf": 0.4}, "Th": {"effective_coordination_number": 5.16, "oxygen_bond_angstrom": 2.298, "share_of_its_oxygens_on_Si": 0.25, "share_of_its_oxygens_on_Hf": 0.67}}, "Si_O_Si_bridges": 43, "oxygens_on_one_Si": 9, "O_O_bonds": 0}, "structure_from_the_learned_potentials": {"cell_angstrom": [10.5, 10.5, 29.0], "elements": "O O O O O O Si Si O Si Si O Si Si O O O Si O O O O O Si O Si O O O O O O Si O O Si Si Si O Si O O O O Si O O O Si O O Si Si Si O Si O O O Si O Si O O O Si O O O Si O O O Hf O Hf O O Hf O O O O O Hf Hf O O O O O O Hf O Hf O O O O Hf O O O O O O Hf Hf Hf Hf O O Hf O O O Hf Hf O O O Hf O O O Hf Hf Hf O Hf O O O Hf Hf O O Hf O O O O O Hf Th O O O O O O O O Ge O Th Ge O Ge O O Ge O O O Ge O Ge", "tags": "010010110101110000001111100001100101110110010101000011100010001111111111211221122212122212112112111122211112121122222122212122222121121112112111111111111111111111111111", "positions_angstrom": [[6.141, 8.973, 7.357], [8.563, 8.355, 12.506], [9.391, 1.949, 9.117], [10.166, 5.298, 6.311], [0.987, 7.722, 9.891], [6.963, 2.756, 8.469], [8.371, 3.197, 9.193], [0.827, 0.635, 13.755], [1.742, 6.793, 5.539], [4.345, 8.841, 10.6], [8.683, 5.002, 6.917], [8.711, 0.245, 11.175], [7.973, 5.073, 11.317], [2.254, 2.452, 11.63], [5.403, 3.307, 6.511], [3.148, 7.397, 7.715], [1.824, 9.548, 8.04], [3.17, 6.574, 6.311], [3.683, 3.306, 8.489], [4.172, 9.455, 9.106], [2.944, 8.538, 11.399], [7.076, 4.72, 12.633], [9.256, 5.954, 11.697], [2.1, 3.0, 8.658], [5.003, 7.356, 10.357], [0.199, 6.823, 6.061], [8.494, 9.266, 6.633], [4.538, 7.1, 5.582], [6.724, 8.22, 5.062], [4.985, 4.756, 11.132], [4.822, 8.946, 14.522], [7.877, 6.436, 6.695], [0.592, 8.653, 8.627], [0.522, 4.479, 13.273], [10.077, 9.801, 9.11], [9.02, 0.408, 9.591], [1.685, 7.5, 11.327], [4.722, 1.022, 12.082], [7.638, 0.006, 8.871], [9.59, 7.134, 12.754], [6.425, 4.092, 16.35], [3.407, 5.007, 6.562], [8.854, 4.558, 8.49], [2.128, 5.956, 11.567], [5.357, 8.448, 6.0], [0.576, 7.744, 12.5], [4.016, 9.436, 6.342], [2.785, 3.674, 12.573], [8.147, 7.855, 5.851], [7.968, 3.675, 6.231], [6.979, 1.038, 6.524], [7.304, 10.127, 7.344], [5.629, 3.977, 12.456], [5.528, 5.847, 9.99], [5.697, 2.351, 12.161], [4.506, 4.257, 7.478], [0.11, 7.644, 7.463], [5.345, 5.358, 8.392], [5.108, 10.036, 11.479], [3.329, 9.028, 7.79], [9.567, 7.525, 5.083], [6.842, 2.643, 6.859], [8.278, 3.59, 10.751], [7.335, 10.401, 13.46], [1.664, 2.999, 10.215], [8.644, 9.976, 12.592], [1.151, 2.792, 7.503], [0.679, 1.634, 15.05], [7.124, 5.921, 10.234], [2.01, 5.088, 12.96], [1.225, 1.53, 12.46], [2.42, 6.003, 14.215], [10.414, 3.64, 23.937], [3.279, 9.428, 18.418], [8.647, 5.106, 18.334], [10.413, 10.33, 22.411], [5.163, 9.212, 22.124], [4.852, 2.668, 18.067], [5.226, 6.764, 19.817], [5.162, 6.49, 21.925], [5.164, 3.96, 22.115], [6.911, 3.641, 23.934], [10.332, 2.667, 19.831], [8.663, 9.215, 22.118], [5.124, 1.395, 19.764], [6.913, 5.079, 22.405], [10.415, 6.446, 23.876], [10.411, 1.197, 23.888], [6.234, 1.379, 15.551], [1.662, 9.21, 22.12], [3.362, 5.393, 20.286], [3.424, 2.649, 20.099], [1.662, 7.738, 23.508], [3.385, 0.136, 20.211], [3.395, 4.118, 18.655], [8.664, 3.965, 22.122], [5.167, 10.406, 18.379], [10.493, 5.336, 20.164], [5.807, 6.688, 15.323], [7.004, 9.267, 18.613], [5.17, 1.239, 21.927], [8.663, 6.493, 21.922], [3.41, 8.886, 23.939], [6.916, 0.121, 20.281], [9.462, 2.637, 17.399], [1.772, 2.93, 18.175], [6.843, 4.181, 18.37], [1.663, 2.491, 23.513], [8.677, 6.64, 19.791], [5.162, 7.739, 23.511], [6.928, 5.327, 20.232], [8.676, 0.007, 18.352], [10.415, 5.077, 22.405], [3.413, 6.444, 23.88], [1.667, 6.487, 21.922], [10.411, 8.888, 23.935], [3.413, 10.324, 22.41], [10.341, 9.158, 18.355], [6.912, 6.447, 23.879], [6.913, 8.888, 23.937], [8.664, 1.245, 21.927], [1.628, 1.5, 19.776], [1.665, 3.958, 22.118], [5.615, 7.833, 17.944], [3.414, 3.638, 23.935], [3.414, 5.076, 22.405], [8.662, 7.743, 23.507], [5.164, 2.493, 23.509], [3.415, 1.196, 23.88], [8.755, 1.36, 19.818], [1.659, 1.238, 21.93], [7.046, 2.534, 19.477], [3.554, 7.939, 19.841], [6.913, 10.33, 22.412], [0.054, 4.137, 18.338], [10.394, 7.855, 19.992], [6.784, 9.235, 16.287], [8.663, 2.492, 23.514], [1.59, 0.077, 18.324], [10.425, 0.124, 20.283], [6.917, 1.198, 23.887], [8.951, 3.352, 14.714], [9.475, 6.463, 14.257], [1.678, 6.773, 19.862], [1.555, 6.968, 16.146], [5.144, 5.27, 18.456], [5.001, 4.153, 13.992], [1.748, 5.509, 18.219], [8.599, 7.974, 18.263], [3.729, 4.577, 16.34], [6.908, 7.891, 20.132], [8.842, 0.516, 15.73], [3.478, 1.503, 11.168], [9.599, 2.071, 15.77], [3.525, 8.224, 16.602], [4.396, 2.315, 15.843], [7.263, 0.054, 15.203], [0.105, 8.493, 16.451], [3.522, 10.061, 14.643], [1.893, 9.914, 14.053], [9.973, 10.376, 13.393], [5.277, 8.155, 16.137], [0.199, 4.966, 16.217], [4.162, 0.935, 13.639], [1.671, 8.072, 18.303], [9.957, 4.779, 14.629], [3.422, 0.368, 16.2], [5.244, 5.104, 15.543]]}, "structure_after_r2SCAN": {"cell_angstrom": [10.5, 10.5, 29.0], "elements": "O O O O O O Si Si O Si Si O Si Si O O O Si O O O O O Si O Si O O O O O O Si O O Si Si Si O Si O O O O Si O O O Si O O Si Si Si O Si O O O Si O Si O O O Si O O O Si O O O Hf O Hf O O Hf O O O O O Hf Hf O O O O O O Hf O Hf O O O O Hf O O O O O O Hf Hf Hf Hf O O Hf O O O Hf Hf O O O Hf O O O Hf Hf Hf O Hf O O O Hf Hf O O Hf O O O O O Hf Th O O O O O O O O Ge O Th Ge O Ge O O Ge O O O Ge O Ge", "tags": "010010110101110000001111100001100101110110010101000011100010001111111111211221122212122212112112111122211112121122222122212122222121121112112111111111111111111111111111", "positions_angstrom": [[6.141, 8.973, 7.357], [8.654, 8.373, 12.378], [9.391, 1.949, 9.117], [10.166, 5.298, 6.311], [1.011, 7.734, 9.876], [6.963, 2.756, 8.469], [8.376, 3.19, 9.184], [0.962, 0.541, 13.689], [1.742, 6.793, 5.539], [4.401, 8.839, 10.584], [8.683, 5.002, 6.917], [8.819, 0.31, 11.145], [8.033, 5.106, 11.251], [2.324, 2.374, 11.52], [5.403, 3.307, 6.511], [3.148, 7.397, 7.715], [1.824, 9.548, 8.04], [3.17, 6.574, 6.311], [3.683, 3.306, 8.489], [4.172, 9.455, 9.106], [3.005, 8.531, 11.385], [7.143, 4.764, 12.572], [9.334, 5.979, 11.571], [2.114, 2.92, 8.594], [5.056, 7.363, 10.332], [0.199, 6.823, 6.061], [8.494, 9.266, 6.633], [4.538, 7.1, 5.582], [6.724, 8.22, 5.062], [5.054, 4.748, 11.067], [5.107, 9.089, 14.275], [7.877, 6.436, 6.695], [0.592, 8.653, 8.627], [0.622, 4.538, 13.088], [10.077, 9.801, 9.11], [9.035, 0.416, 9.563], [1.764, 7.482, 11.271], [4.802, 1.034, 11.968], [7.638, 0.006, 8.871], [9.654, 7.141, 12.653], [6.728, 4.252, 16.11], [3.407, 5.007, 6.562], [8.854, 4.558, 8.49], [2.232, 5.934, 11.378], [5.357, 8.448, 6.0], [0.678, 7.681, 12.471], [4.016, 9.436, 6.342], [2.855, 3.618, 12.43], [8.147, 7.855, 5.851], [7.968, 3.675, 6.231], [6.979, 1.038, 6.524], [7.304, 10.127, 7.344], [5.735, 3.963, 12.351], [5.578, 5.864, 9.959], [5.797, 2.344, 12.045], [4.506, 4.257, 7.478], [0.11, 7.644, 7.463], [5.345, 5.358, 8.392], [5.19, 10.033, 11.42], [3.329, 9.028, 7.79], [9.567, 7.525, 5.083], [6.842, 2.643, 6.859], [8.294, 3.599, 10.732], [7.432, 10.481, 13.289], [1.642, 2.886, 10.136], [8.76, 9.987, 12.518], [1.21, 2.671, 7.41], [0.833, 1.584, 14.956], [7.175, 5.949, 10.173], [2.132, 5.065, 12.768], [1.358, 1.416, 12.379], [2.622, 5.975, 13.989], [10.687, 3.858, 23.629], [3.488, 9.651, 18.073], [8.946, 5.288, 18.045], [10.686, 10.548, 22.103], [5.436, 9.43, 21.816], [5.024, 2.75, 17.757], [5.485, 6.934, 19.508], [5.435, 6.708, 21.617], [5.436, 4.178, 21.807], [7.184, 3.858, 23.626], [10.622, 2.873, 19.59], [8.936, 9.433, 21.811], [5.397, 1.546, 19.453], [7.186, 5.296, 22.097], [10.688, 6.664, 23.569], [10.684, 1.414, 23.58], [6.231, 1.531, 15.292], [1.935, 9.428, 21.812], [3.628, 5.608, 19.994], [3.692, 2.844, 19.845], [1.935, 7.956, 23.2], [3.62, 0.324, 19.87], [3.658, 4.289, 18.409], [8.937, 4.183, 21.814], [5.432, 10.51, 18.112], [10.766, 5.537, 19.878], [5.982, 6.756, 14.973], [7.262, 9.417, 18.327], [5.444, 1.457, 21.619], [8.936, 6.71, 21.614], [3.683, 9.104, 23.631], [7.188, 0.318, 19.974], [9.661, 2.74, 17.258], [2.047, 3.089, 17.867], [7.162, 4.359, 18.097], [1.936, 2.709, 23.205], [8.945, 6.833, 19.492], [5.435, 7.957, 23.203], [7.222, 5.519, 19.928], [8.94, 0.144, 18.078], [10.688, 5.294, 22.097], [3.686, 6.661, 23.572], [1.94, 6.705, 21.614], [10.684, 9.105, 23.628], [3.686, 10.542, 22.102], [10.583, 9.303, 17.997], [7.185, 6.664, 23.572], [7.186, 9.106, 23.629], [8.937, 1.463, 21.62], [1.883, 1.683, 19.49], [1.938, 4.176, 21.81], [5.914, 7.89, 17.636], [3.687, 3.855, 23.628], [3.687, 5.294, 22.098], [8.935, 7.96, 23.199], [5.437, 2.71, 23.202], [3.688, 1.413, 23.572], [9.037, 1.544, 19.495], [1.932, 1.456, 21.622], [7.286, 2.701, 19.166], [3.829, 8.123, 19.49], [7.186, 10.548, 22.104], [0.322, 4.31, 18.107], [10.665, 8.049, 19.66], [6.994, 9.358, 16.042], [8.936, 2.71, 23.206], [1.779, 0.27, 18.027], [10.686, 0.34, 19.997], [7.19, 1.416, 23.58], [9.125, 3.388, 14.554], [9.488, 6.46, 14.134], [1.964, 6.993, 19.556], [1.806, 7.053, 15.872], [5.424, 5.369, 18.21], [5.08, 4.15, 13.859], [2.007, 5.684, 17.948], [8.838, 8.117, 17.95], [3.957, 4.734, 16.156], [7.16, 8.078, 19.851], [8.885, 0.673, 15.542], [3.582, 1.497, 11.011], [9.762, 2.139, 15.632], [3.783, 8.307, 16.258], [4.355, 2.425, 15.644], [7.307, 0.243, 14.998], [0.322, 8.568, 16.142], [3.701, 10.037, 14.521], [2.047, 9.833, 13.997], [10.104, 10.286, 13.34], [5.555, 8.215, 15.859], [0.452, 5.029, 15.985], [4.159, 0.975, 13.493], [1.939, 8.262, 17.963], [10.094, 4.829, 14.469], [3.584, 0.362, 16.076], [5.484, 5.168, 15.328]]}, "run_times": ["melt and quench of 2 cells with the learned potential PET-MAD, 64 runs (168 atoms): 2,076 to 5,942 s each on 4 vCPUs (AMD EPYC, Intel Xeon).", "r²SCAN relaxation, 127 runs (168 atoms): 163 to 1,431 s each on 16 vCPUs (AMD EPYC, Intel Xeon).", "HSE06 single point, 4 runs (168 atoms): 518 to 877 s each on 16 vCPUs (AMD EPYC, Intel Xeon)."]}